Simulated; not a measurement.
{"material": "amorphous Zn₃₃Ga₂₈Sn₂₁In₁₈ oxide", "family": "amorphous oxide semiconductors", "design": {"base": "Zn", "second": "Sn", "second_percent": 21, "third": "In", "third_percent": 18, "fourth": "Ga", "fourth_percent": 28}, "nominal_atomic_percent": {"Ga": 11.48, "In": 7.38, "O": 59.02, "Sn": 8.61, "Zn": 13.52}, "method": "One cell of this glass, which learned potentials quenched from the melt and DFT then relaxed. One cell's values scatter about the glass's. Springs kept the hot anions from pairing. So fast a quench leaves more disorder than a real glass has, and the composition may really crystallise or unmix. VASP then calculated the cells in r²SCAN+rVV10 at one k-point, without spin. A cell counts as relaxed if no force is over 0.15 eV/Å. A learned potential proposes how the ions follow a strain or a field, and directions in which it slides are pinned. That can leave one cell's modulus a fifth too high. The moduli are Voigt's averages, an upper bound. Neighbours are counted within 1.32 times the cation's usual distance to its three nearest anions, and their means are over the cations. The mean bond length averages each kind of bond's median. The formation energy is from the elements' crystals and molecules, whose runs had their own cutoff and k-meshes, with no correction. The electrons' responses are plain r²SCAN's. The spectrum is of independent electrons on a finer mesh, with the empty bands raised by HSE06's shift. Tauc's line is fitted where α is 30,000 to 200,000 per cm, and no gap is given where it ends well below the cells' lowest transitions. The index is at 633 nm, from ε∞ in a finite field, with that spectrum's dispersion.", "check_against_measurements": {"summary": "Against measurements on dense films and bulk glasses of oxides and oxynitrides, this method's mean error, and its root-mean-square error in a change, were: density 1% low and 5% (45 cases); Young's modulus 18% low and 21% (29 cases); index 1% high and 3% (34 cases); dielectric constant κ 3% low and 37% (76 cases); Tauc gap 13% low and 23% (31 cases, and 1 with no value). Over amorphous materials of all sorts, they were 1% high and 2% for 50 bond lengths, and 1% high and 13% for 53 coordination numbers. No formation energy or thermal conductivity was compared.", "properties": {"density": {"bar": "met", "least_change_taken_as_resolved": "12%"}, "Young's modulus": {"bar": "missed, with an error in a change of 21% (23% among films), against a bar of 11% and 64% for predicting no change", "least_change_taken_as_resolved": "26%"}, "refractive index": {"bar": "missed, with an error in a change of 4.1% among films, against a bar of 3.5% and 19% for predicting no change", "least_change_taken_as_resolved": "7%"}, "dielectric constant κ": {"bar": "missed, with an error in a change of 37% (45% among films), against a bar of 15% and 90% for predicting no change", "least_change_taken_as_resolved": "57%"}, "mean bond length": {"bar": "missed, with an error in a change of 2.7% among films, against a bar of 2% and 22% for predicting no change", "least_change_taken_as_resolved": "4%"}, "mean coordination number": {"bar": "missed, with an error in a change of 13% (15% among films), against a bar of 10% and 69% for predicting no change", "least_change_taken_as_resolved": "17%"}}}, "atoms_in_the_cell": {"Ga": 11, "In": 7, "O": 58, "Sn": 9, "Zn": 13}, "density_g_per_cm3": 6.146, "youngs_modulus_gpa": 112.398, "mean_coordination": 5.05, "mean_bond_length_angstrom": 2.032, "formation_energy_ev_per_atom": -1.77, "bulk_modulus_gpa": 109.54, "shear_modulus_gpa": 42.287, "failures": [], "structure_from_the_learned_potential": {"cubic_cell_side_angstrom": 10.63, "positions_angstrom": {"Ga": [[2.483, 1.363, 6.838], [10.492, 6.54, 7.781], [5.324, 7.05, 7.688], [1.36, 8.409, 5.448], [10.253, 3.026, 2.557], [8.721, 10.532, 5.892], [5.771, 4.186, 8.297], [5.761, 1.041, 2.626], [10.176, 8.355, 0.178], [0.05, 9.934, 7.779], [4.828, 7.168, 2.297]], "In": [[5.655, 1.161, 9.908], [7.866, 6.753, 5.953], [2.734, 2.011, 2.489], [9.109, 0.712, 0.27], [8.08, 5.968, 9.432], [4.121, 9.656, 7.688], [1.749, 0.394, 10.126]], "O": [[2.15, 9.29, 0.752], [7.146, 4.81, 5.009], [0.483, 7.128, 9.625], [1.805, 0.036, 7.988], [0.845, 9.286, 3.782], [6.664, 4.609, 2.296], [1.594, 5.87, 7.205], [9.24, 9.484, 1.6], [3.794, 8.5, 3.305], [6.739, 2.975, 7.157], [7.24, 10.251, 10.365], [8.892, 5.13, 0.88], [0.698, 4.53, 2.162], [5.494, 10.385, 5.323], [0.248, 7.257, 1.561], [5.375, 8.001, 0.715], [6.571, 4.683, 10.015], [5.932, 2.071, 1.138], [6.78, 10.183, 2.708], [3.725, 7.747, 8.706], [0.381, 8.267, 6.964], [2.046, 2.993, 7.561], [9.652, 5.529, 6.226], [1.957, 4.852, 10.055], [0.719, 1.591, 2.774], [4.304, 1.081, 7.227], [8.375, 8.951, 5.018], [7.842, 1.436, 5.484], [5.985, 8.759, 8.123], [8.768, 10.434, 7.782], [3.061, 6.596, 1.644], [4.427, 3.478, 5.582], [6.753, 7.521, 2.806], [9.648, 3.722, 4.166], [3.88, 3.67, 2.624], [2.507, 1.058, 5.042], [4.032, 10.509, 9.685], [3.107, 8.823, 5.925], [10.47, 9.85, 9.758], [5.862, 7.474, 5.808], [2.453, 2.028, 0.451], [6.042, 2.274, 3.972], [1.537, 6.928, 4.274], [4.739, 2.923, 9.179], [10.547, 0.089, 5.968], [8.831, 2.327, 1.649], [10.546, 1.776, 9.665], [9.969, 4.978, 9.055], [4.251, 5.32, 7.678], [8.326, 7.765, 10.522], [4.503, 5.962, 3.798], [6.731, 5.793, 7.759], [1.821, 4.361, 4.708], [4.032, 0.48, 2.679], [8.741, 7.396, 7.89], [9.27, 6.69, 3.839], [9.719, 2.808, 7.07], [7.678, 2.113, 9.814]], "Sn": [[1.95, 8.132, 2.385], [7.368, 3.485, 0.773], [8.394, 3.442, 5.793], [0.112, 5.445, 4.5], [5.708, 1.686, 5.899], [7.159, 8.866, 1.229], [0.263, 5.48, 0.345], [5.445, 4.193, 3.869], [2.849, 4.468, 6.45]], "Zn": [[3.746, 10.247, 4.409], [3.847, 8.726, 10.493], [7.763, 9.003, 8.734], [8.78, 1.766, 8.316], [6.515, 9.035, 4.36], [9.559, 8.622, 3.394], [3.18, 3.425, 10.047], [2.447, 6.381, 8.945], [0.327, 3.36, 8.519], [0.732, 0.613, 4.374], [4.122, 7.433, 4.993], [8.02, 5.939, 2.588], [2.653, 5.105, 2.876]]}}, "structure_relaxed_by_dft": {"cubic_cell_side_angstrom": 10.607, "positions_angstrom": {"Ga": [[2.478, 1.376, 6.793], [10.464, 6.52, 7.768], [5.31, 7.048, 7.668], [1.34, 8.401, 5.437], [10.208, 3.012, 2.542], [8.694, 10.495, 5.886], [5.751, 4.182, 8.282], [5.745, 1.032, 2.606], [10.18, 8.353, 0.189], [0.063, 9.915, 7.774], [4.834, 7.129, 2.277]], "In": [[5.645, 1.159, 9.861], [7.85, 6.745, 5.927], [2.715, 1.998, 2.562], [9.095, 0.723, 0.27], [8.049, 5.97, 9.414], [4.087, 9.645, 7.681], [1.77, 0.421, 10.113]], "O": [[2.112, 9.26, 0.746], [7.129, 4.8, 4.995], [0.498, 7.111, 9.605], [1.821, 0.048, 7.962], [0.842, 9.258, 3.76], [6.622, 4.62, 2.278], [1.588, 5.858, 7.177], [9.232, 9.474, 1.599], [3.798, 8.465, 3.283], [6.736, 2.966, 7.152], [7.224, 10.239, 10.341], [8.875, 5.092, 0.894], [0.693, 4.523, 2.171], [5.488, 10.365, 5.312], [0.248, 7.229, 1.573], [5.378, 7.976, 0.691], [6.529, 4.699, 10.002], [5.9, 2.071, 1.117], [6.784, 10.159, 2.7], [3.711, 7.737, 8.685], [0.378, 8.243, 6.965], [2.042, 2.996, 7.529], [9.629, 5.502, 6.213], [1.928, 4.812, 10.02], [0.682, 1.559, 2.736], [4.306, 1.087, 7.207], [8.357, 8.903, 5.02], [7.837, 1.437, 5.469], [5.969, 8.77, 8.088], [8.751, 10.426, 7.775], [3.058, 6.574, 1.604], [4.427, 3.472, 5.574], [6.751, 7.502, 2.802], [9.624, 3.704, 4.159], [3.885, 3.65, 2.601], [2.503, 1.082, 4.98], [4.009, 10.491, 9.68], [3.094, 8.824, 5.906], [10.463, 9.843, 9.732], [5.835, 7.452, 5.786], [2.458, 2.027, 0.514], [6.029, 2.266, 3.957], [1.551, 6.904, 4.272], [4.715, 2.915, 9.162], [10.532, 0.067, 5.948], [8.772, 2.311, 1.657], [10.541, 1.79, 9.671], [9.921, 4.972, 9.036], [4.232, 5.319, 7.67], [8.323, 7.748, 10.511], [4.474, 5.94, 3.788], [6.721, 5.784, 7.729], [1.826, 4.328, 4.688], [4.017, 0.455, 2.661], [8.713, 7.39, 7.866], [9.26, 6.668, 3.839], [9.732, 2.805, 7.053], [7.661, 2.133, 9.783]], "Sn": [[1.951, 8.102, 2.38], [7.332, 3.484, 0.766], [8.391, 3.447, 5.794], [0.123, 5.417, 4.486], [5.712, 1.685, 5.882], [7.152, 8.845, 1.222], [0.258, 5.471, 0.348], [5.434, 4.184, 3.86], [2.849, 4.463, 6.429]], "Zn": [[3.745, 10.207, 4.396], [3.825, 8.703, 10.484], [7.748, 8.99, 8.713], [8.765, 1.78, 8.295], [6.495, 9.004, 4.347], [9.535, 8.595, 3.383], [3.211, 3.431, 10.126], [2.455, 6.348, 8.92], [0.354, 3.368, 8.527], [0.703, 0.609, 4.346], [4.085, 7.402, 4.983], [8.01, 5.911, 2.593], [2.649, 5.081, 2.844]]}}, "run_times": ["melt and quench on the learned potential PET-MAD-S 1.6 (with VASP's single points, to correct its pressure), 6 runs (98 to 102 atoms): 2,276 to 6,363 s each on 16 vCPUs (AMD EPYC, Intel Xeon).", "r²SCAN+rVV10 relaxation in VASP, 6 runs (98 to 102 atoms): 1,214 to 7,614 s each on 16 vCPUs (AMD EPYC, Intel Xeon).", "r²SCAN response to a field in VASP, 4 runs (98 to 102 atoms): 1,781 to 3,931 s each on 16 vCPUs (AMD EPYC, Intel Xeon).", "r²SCAN+rVV10 force constants in VASP, 4 runs (98 to 102 atoms): 1,421 to 2,606 s each on 16 vCPUs (Intel Xeon).", "r²SCAN+rVV10 elastic constants in VASP, 6 runs (98 to 102 atoms): 2,376 to 11,167 s each on 16 vCPUs (AMD EPYC, Intel Xeon).", "HSE06 levels in VASP, 4 runs (98 to 102 atoms): 326 to 735 s each on 16 vCPUs (AMD EPYC, Intel Xeon).", "r²SCAN optical spectrum in VASP, 4 runs (98 to 102 atoms): 1,872 to 5,236 s each on 16 vCPUs (AMD EPYC, Intel Xeon)."]}